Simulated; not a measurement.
{"formula": "CeIr2", "space_group": "Fd-3m", "property": "Bader charges", "method": {"name": "r²SCAN, with Bader's analysis of the density", "program": "our DFT code", "known_error": "In our tests on over 100 crystals, our DFT code's and VASP's mean charges of an element differed by 0.01 e in the median, and by about 0.3 e at most, in perchlorates, where our DFT code's match a calculation with all the electrons."}, "notes": ["A Bader charge is not an oxidation state: in a salt it's usually smaller, and in an alloy it also counts how the atoms share the space.", "Our own script averages the atoms' charges, and gives any maximum of the density on a bond between two like atoms of a non-metal or metalloid to those atoms.", "Electrons between the atoms, as in an electride, count as an atom's unless the density has a maximum there.", "The values leave out spin–orbit coupling.", "The remaining notes are on the crystal's structure and ground state.", "r²SCAN leaves the 4f electron of trivalent Ce at the Fermi level, which can make an insulator a metal. A partly filled 4f shell has several states in r²SCAN, and a calculation can end in one that is up to 0.1 eV per atom above the lowest."], "caution": "The crystal's structure or ground state is in some doubt; see the notes after the results.", "values": {"mean_charges_e": {"Ce": 1.47, "Ir": -0.74}, "mean_basin_volumes_Å3": {"Ce": 17.7, "Ir": 18.4}}, "structure": {"origin_choice": 2, "cell": {"a": 7.584}, "sites": [["Ce", "8a", 0.125, 0.125, 0.125], ["Ir", "16d", 0.5, 0.5, 0.5]], "relaxed_in": "r²SCAN", "starting_structure": "a calculated one from the Materials Project"}, "ground_state": {"method": "r²SCAN", "program": "our DFT code", "energy_above_hull_meV_per_atom": 0, "magnetic_order": "ferromagnetic", "kind_of_order_is_decided_in_this_method": false}, "notes_on_the_results": {"notes": ["The remaining notes are on the crystal's structure and ground state.", "The magnetic order is undecided, since the lowest states are too close to rank with confidence. DFT often gives a metal weak moments that the real one lacks, so this one's may not be real."]}, "run_times": {"this_property": ["Our DFT code, r²SCAN single point with Bader charges (6 atoms, 9×9×9 k-mesh, spin-polarised): 3.5 min on 4 vCPUs (AMD EPYC)."]}}